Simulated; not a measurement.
{"formula": "P3N5", "space_group": "C2/c", "property": "Seebeck coefficient against doping and temperature", "of": {"carriers": "holes"}, "method": {"name": "Boltzmann equation at a constant relaxation time, on r²SCAN's bands with spin–orbit coupling", "program": "The DFT code and BoltzTraP2 26.3.1", "known_error": "In our only tests with gaps over 1 eV in r²SCAN, on three oxides and TiCoSb, whose gaps reach 2.2 eV, it fell short of all 14 measured coefficients, typically by a third. Our checks add no k-points between the lines that a note describes, so a value can occasionally be off by several times what they show, above all where many bands cross near an edge, as in a supercell."}, "notes": ["Each mass is that of one parabolic band with as many holes and the same conductivity or Seebeck coefficient.", "The values without an axis are for grains of all orientations side by side. In so low a symmetry the axes are the conductivity's principal ones, which are found anew at each doping and temperature.", "While one sign of carrier conducts, the coefficient depends on how the relaxation time changes with energy, and not on its length. The second set of values has scattering in proportion to the density of states, which in doped crystals missed measurements by more, nearly always falling short, and sometimes had the wrong sign.", "The highest power factor is sought among the dopings of 10¹⁷ to 10²¹ per cm³ that give the coefficient the carriers' own sign, and leave the Fermi level within 0.5 eV of the gap.", "Doping only moves the Fermi level in the static crystal's bands, which is crude at 10²¹ per cm³. Phonon drag and polarons are left out, and whether the crystal can be so doped or so heated isn't calculated.", "The remaining notes are on the crystal's structure and ground state.", "A measured crystal that otherwise matches it is reported with a distortion to a lower symmetry, which the calculated one lacks.", "The gap in r²SCAN is typically 20 to 30% too narrow, by our tests."], "values": {"net_doping_per_cm3": [1e+18, 1e+19, 1e+20, 1e+21], "seebeck_coefficient_microvolt_per_K": {"300 K": [499, 304, 129, null], "600 K": [601, 404, 217, null], "900 K": [676, 479, 288, null]}, "seebeck_coefficient_with_scattering_by_density_of_states_microvolt_per_K": {"300 K": [448, 254, 86, null], "600 K": [534, 336, 148, null], "900 K": [590, 392, 199, null]}, "seebeck_coefficient_by_axis_microvolt_per_K": {"best conducting": {"300 K": [502, 306, 132, null], "600 K": [606, 409, 222, null], "900 K": [null, null, null, null]}, "second": {"300 K": [495, 299, 124, null], "600 K": [589, 391, 203, null], "900 K": [null, null, null, null]}, "third": {"300 K": [499, 303, 129, null], "600 K": [606, 409, 224, null], "900 K": [null, null, null, null]}}, "conductivity_over_relaxation_time_1e18_per_ohm_m_s": {"300 K": [0.027, 0.27, 2.5, null], "600 K": [0.023, 0.23, 2.2, null], "900 K": [null, null, null, null]}, "conductivity_over_relaxation_time_by_axis_1e18_per_ohm_m_s": {"best conducting": {"300 K": [0.039, 0.38, 3.7, null], "600 K": [0.035, 0.35, 3.3, null], "900 K": [null, null, null, null]}, "second": {"300 K": [0.025, 0.25, 2.3, null], "600 K": [0.021, 0.21, 1.9, null], "900 K": [null, null, null, null]}, "third": {"300 K": [0.017, 0.17, 1.6, null], "600 K": [0.015, 0.15, 1.4, null], "900 K": [null, null, null, null]}}, "fermi_level_below_the_valence_band_top_eV": {"300 K": [-0.09, -0.02, 0.06, 0.26], "600 K": [-0.23, -0.11, 0.02, 0.23], "900 K": [-0.41, -0.23, -0.04, 0.19]}, "conductivity_mass_in_electron_masses": {"300 K": [1.1, 1.1, 1.1, null], "600 K": [1.2, 1.2, 1.3, null], "900 K": [null, null, null, null]}, "seebeck_mass_in_electron_masses": {"300 K": [1.0, 1.0, 1.1, null], "600 K": [1.1, 1.2, 1.2, null], "900 K": [1.4, 1.4, 1.4, null]}, "highest_power_factor_over_relaxation_time_1e10_W_per_m_K2_s": {"300 K": null, "600 K": null, "900 K": null}, "doping_at_that_power_factor_per_cm3": {"300 K": null, "600 K": null, "900 K": null}, "seebeck_coefficient_at_that_power_factor_microvolt_per_K": {"300 K": null, "600 K": null, "900 K": null}, "with_a_coefficient_of_at_least_100_microvolt_per_K": {"highest_power_factor_over_relaxation_time_1e10_W_per_m_K2_s": {"300 K": null, "600 K": null}, "doping_at_that_power_factor_per_cm3": {"300 K": null, "600 K": null}, "seebeck_coefficient_at_that_power_factor_microvolt_per_K": {"300 K": null, "600 K": null}}, "gap_of_these_bands_eV": 4.15}, "structure": {"cell": {"a": 8.132, "b": 5.863, "c": 9.182, "beta": 115.73}, "sites": [["P", "4e", 0, 0.4825, 0.25], ["P", "8f", 0.134, 0.204, 0.0551], ["N", "4a", 0, 0, 0], ["N", "8f", 0.1315, 0.3612, 0.1914], ["N", "8f", 0.1448, 0.3554, 0.9001]], "relaxed_in": "r²SCAN", "starting_structure": "a calculated one from the Materials Project"}, "ground_state": {"method": "r²SCAN", "program": "dft", "energy_above_hull_meV_per_atom": 0, "magnetic_order": "none"}, "notes_on_the_results": {"notes": ["The bands have a gap of 4.15 eV, against a gap of 4.15 eV without spin–orbit coupling.", "Within 0.3 eV of their top, the valence bands have maxima at Γ (one valley) and at the zone-boundary point k = (0.5, 0.5, 0) (2 valleys, 0.26 eV lower). Here k is in the reciprocal axes of the conventional cell. Valleys with a barrier of under 15 meV between them count as one. Where two bands cross, the interpolation can make the crossing look like a valley.", "The sums count the calculated bands' states within 1.2 eV of the band edges, with BoltzTraP2's limit on the Fermi function's argument (fd._FD_XMAX) set to 60. For the second set, our script finds the mean squared velocity at each energy in bins of 0.005 meV, on up to eight randomly shifted k-meshes.", "BoltzTraP2 interpolated the bands from 3,720 k-points that symmetry leaves distinct, and misses further points near the edges by about 1 meV. The crystal's lattice planes lie up to 8.3 Å apart, so each k-point near a band edge was put on a line of 16 across the zone, at right angles to those planes. As a check, the sums were repeated with lines of half as many, and with a Fourier series that is smoother from one line to the next, each time with other random shifts. That changes the given tables of Seebeck coefficients and conductivities by 5% or less, with a coefficient's size taken as at least 86 μV/K and at most 500. Any that it changes by over 5%, or doesn't give, is null, as is an axis's coefficient wherever its conductivity is. So is any mass or power factor that rests on one, or itself changes by over 10%, or whose best doping isn't settled."]}, "run_times": {"this_property": ["r²SCAN+SOC single point with band energies, 3 runs (16 atoms, 50 k-points): from 16 s (bands at 57 k-points) to 51 s (bands at 269 k-points) on 16 vCPUs (AMD EPYC), summing to 1.8 min.", "r²SCAN+SOC single point with band energies, 13 runs (16 atoms, 50 k-points): from 30 s to 59 s (both of those: bands at 248 k-points) on 16 vCPUs (Intel Xeon), summing to 9.1 min.", "BoltzTraP2, band interpolation and Boltzmann transport, 3 runs (16 atoms, 7 bands): from 35 s (1,864 irreducible k-points) to 86 s (3,720 irreducible k-points) on 4 vCPUs, summing to 3.2 min.", "BoltzTraP2, band interpolation and search for valleys (16 atoms, 7 bands, 506 irreducible k-points): 4 s on 4 vCPUs (AMD EPYC).", "Together these used 3.1 vCPU-hours."]}}